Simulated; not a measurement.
{"formula": "Tl3AcOs2O9", "space_group": "P-3m1", "property": "Mössbauer parameters", "of": {"nucleus": "189Os"}, "method": {"name": "r²SCAN", "program": "dft", "known_error": "These runs use the DFT code's usual PAW data, as the ground state did."}, "notes": ["The parameters are for atoms at rest. Velocities are for the γ ray of 36.2 keV. The coupling is eQVzz, for the ground level's tabulated quadrupole moment Q of +860 mb (Stone, IAEA, INDC(NDS)-0833, 2021).", "The hyperfine field rests on the calculated magnetic order, leaves out its orbital and dipolar parts, which can be as large, and isn't given as a value. It has hardly been tested at this nucleus, and may be several times off.", "The isomer shift is against a source of ¹⁸⁹Ir, from the density at the nucleus by a straight line that is fitted to the measured shifts of 5 sites. So few sites, none of them in an alloy, make the known error itself unsure, and three of them are complex ions, which we calculated in salts of our own choice. We haven't compared this nucleus's calculated couplings with measured ones.", "Spin–orbit coupling is left out, which can move the gradients at and beside Tl and Os. In our tests it moved some heavy elements' by next to nothing, and Bi's in Bi₂Se₃ by over half.", "The gradients are those of the magnetic state, whose order, uneven filling of the orbitals or slight distortion can give a site a gradient or an asymmetry that the structure's symmetry forbids.", "The gradient at Os depends on how its open d shell is filled, which spin–orbit coupling, left out here, can change. In our tests on four salts of Fe with nearly degenerate d orbitals, the splittings were mostly 1.6 to 3 times too large.", "The remaining notes are on the crystal's structure and ground state.", "Without a U, r²SCAN can turn an insulating oxide or halide with moments into a metal.", "The magnetic orders were compared without spin–orbit coupling, which is strong on Os, and can change which is lowest.", "r²SCAN can give a metal moments that are too large, or that the real one lacks, and can choose the wrong order."], "caution": "The crystal's structure or ground state is in some doubt; see the notes after the results.", "structure": {"cell": {"a": 5.832, "c": 7.589}, "sites": [["Tl", "1a", 0, 0, 0], ["Tl", "2d", "1/3", "2/3", 0.3051], ["Ac", "1b", 0, 0, 0.5], ["Os", "2d", "1/3", "2/3", 0.8545], ["O", "3e", 0.5, 0, 0], ["O", "6i", 0.1826, 0.8174, 0.7155]], "relaxed_in": "r²SCAN", "starting_structure": "a calculated one from the Alexandria database"}, "values": {"sites": {"Os": {"isomer_shift_mm_per_s": -0.67, "quadrupole_coupling_mm_per_s": 3.69, "Vzz_1e21_V_per_m2": 5.18, "asymmetry": 0.06, "Vzz_axis": "at 22° to its shortest bond (to O)", "contact_hyperfine_field_T": null}}}, "ground_state": {"method": "r²SCAN", "program": "dft", "energy_above_hull_meV_per_atom": 85, "magnetic_order": "antiferromagnetic"}, "notes_on_the_results": {"notes": ["At Os the calculation gives a contact hyperfine field of size 49.1 T.", "By Löwdin's projections in the DFT code, Os's d orbitals hold 5.66 electrons, and dxy + dx²−y² − (dxz + dyz)/2 − dz² is +0.09, with z along the axis of Vzz. These counts move charge from anions to cations, so they compare only between sites with like neighbours, and to about 0.03 electron. A positive imbalance makes Vzz more positive, but uneven p orbitals, which aren't counted, often outweigh it.", "The remaining notes are on the crystal's structure and ground state.", "In its magnetic order, a distortion shifts atoms by up to 0.01 Å, which is averaged out in the structure that is given."]}, "run_times": {"this_property": ["r²SCAN single point with electric field gradients (30 atoms, 224 k-points, spin-polarised): 63 s on 16 vCPUs (Intel Xeon).", "r²SCAN single point with electric field gradients on a coarser k-mesh as a check (30 atoms, 120 k-points, spin-polarised): 76 s on 16 vCPUs (Intel Xeon).", "r²SCAN single point (30 atoms, 200 k-points, spin-polarised): 3.3 min on 16 vCPUs (Intel Xeon).", "Together these used 90 vCPU-minutes."]}}